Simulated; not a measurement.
{"material": "amorphous SiO₂/largely crystalline HfO₂ with an oxide layer of 75% Y and 25% Mo", "family": "dipole layers between amorphous silica and largely crystalline hafnia", "design": {"dopant": "Y", "codopant": "Mo", "share": 25}, "added_cations_1e14_per_cm2": {"Mo": 1.81, "Y": 5.44}, "method": "Learned potentials made this structure. NEP89 quenched the two films, and PET-MAD relaxed them, and then, with every mass set to 25 u, melted the middle of the stack at 5000 K, held it at 3200 K for 4.5 ps, cooled it to 1400 K in 9 ps and then to 100 K, and relaxed it. r²SCAN at 500 eV (PAW, Γ point, dipole correction) then relaxed it for up to 12 steps, towards 0.12 eV/Å. Atoms tagged 0 stayed where the potentials put them, and those tagged 2 moved as one body. The undoped stacks' and crystalline oxides' values were calculated beforehand in the DFT code, with the same PAW files. A threshold shift is the vacuum step of a blank, which is the same stack with a layer of HfO₂, less this stack's.", "check_against_measurements": "This method missed its check: for six elements, differences between mean shifts were 0.32 V off, where 0.25 was allowed and predicting no change gives 0.44. That supports a large change's direction, and not its size. The other quantities are unchecked. No measured shift was compared for Mo. Measured with Y alone, in other stacks: −0.14 V for 0.1 nm of its oxide, and −0.22 V for 0.7 nm (Zheng et al., IEEE Transactions on Electron Devices, 2022).", "limits": "There is no silicon channel, gate metal or fixed charge, and the layer was put at the interface by hand. The potentials have no explicit long-range electrostatics. PET-MAD's energies favour large dipoles more than r²SCAN's do, so it probably exaggerates differences between layers. The slab's free faces can set its gap. The melt's height is fixed by an assumed volume for each oxide, which the added thickness mostly repeats.", "note": "This is one small glass. Its step scatters from glass to glass by 0.6 to 1.2 V, depending on the layer, so only the mean of many is a prediction. A state's shares are as the DFT code divides it among the atoms, and another division would give other shares.", "zero_of_the_shifts": "The blank only adds HfO₂ to HfO₂, which should shift nothing, yet its vacuum step lies 0.26 ± 0.05 V from that of the stack with no layer, for an unknown cause. So the zero of these shifts is unsure by about that much, and those from the blank were mostly more negative than the measured ones.", "threshold_shift_of_all_cells_V": {"mean": -0.419, "standard_error": 0.08, "cells": 128, "mean_from_the_stack_with_no_layer": -0.154}, "r2SCAN": {"vacuum_step_hafnia_less_silica_eV": -1.213, "slab_gap_eV": 2.644, "highest_filled_state_shares": {"O": 0.96, "Si": 0.0, "Hf": 0.04, "Y": 0.0, "Mo": 0.0}, "lowest_empty_state_shares": {"O": 0.39, "Si": 0.0, "Hf": 0.02, "Y": 0.02, "Mo": 0.57}, "threshold_shift_V": -0.427, "largest_force_left_eV_per_angstrom": 0.106, "dopants": {"Mo": {"effective_coordination_number": 3.86, "oxygen_bond_angstrom": 1.8, "share_of_its_oxygens_on_Si": 0.0, "share_of_its_oxygens_on_Hf": 0.38}, "Y": {"effective_coordination_number": 5.7, "oxygen_bond_angstrom": 2.265, "share_of_its_oxygens_on_Si": 0.19, "share_of_its_oxygens_on_Hf": 0.63}}, "Si_O_Si_bridges": 46, "oxygens_on_one_Si": 4, "O_O_bonds": 0}, "HSE06_on_that_structure": {"vacuum_step_hafnia_less_silica_eV": -1.292, "slab_gap_eV": 3.732}, "structure_from_the_learned_potentials": {"cell_angstrom": [10.5, 10.5, 30.0], "elements": "O O Si O Si O Si O O O O Si O Si O O Si O O O O O O Si O O O O Si O O O Si Si Si O O Si O O Si O Si O O Si Si O O Si O Si Si O Si Si O O O O O O O O O O O Si O O Si Si O O Hf Hf O O O Hf Hf O O O O Hf Hf O Hf O Hf Hf O O O O O O O Hf Hf O O O O O O O O O Hf Hf O O O Hf Hf O O Hf O Hf O O O O Hf O Hf Hf O Hf Hf O O O O O Hf O Hf O O O Y Y O O O O Y O Y Y O Y O O O O O Mo O O O Mo O", "tags": "00001100111011010101000000110000100001011011001110101111010001100100101011122122111212212221211121221111211112211212122221222111222112221212122111111111111111111111111", "positions_angstrom": [[2.664, 7.051, 7.642], [5.564, 3.476, 8.113], [6.219, 0.589, 7.143], [2.446, 10.055, 9.053], [4.304, 4.22, 12.001], [7.57, 9.673, 10.371], [6.163, 3.412, 6.613], [1.375, 8.033, 5.609], [1.405, 10.002, 12.867], [6.684, 6.62, 10.215], [10.216, 8.114, 12.059], [8.824, 4.387, 7.431], [4.837, 5.801, 11.974], [8.125, 1.066, 12.369], [7.292, 1.156, 8.255], [0.63, 5.616, 11.393], [5.41, 6.345, 6.119], [4.087, 7.19, 9.934], [6.736, 7.254, 5.81], [0.216, 10.072, 10.367], [0.376, 8.959, 7.861], [8.032, 5.595, 8.111], [9.531, 3.603, 8.671], [0.558, 3.048, 8.693], [3.46, 4.846, 8.692], [6.916, 9.828, 6.409], [6.843, 0.096, 12.728], [5.634, 0.495, 10.45], [0.179, 8.973, 6.262], [4.008, 6.889, 5.425], [3.392, 2.081, 8.713], [5.607, 4.732, 5.796], [1.134, 4.092, 11.611], [7.649, 8.38, 6.601], [3.836, 6.4, 8.569], [9.908, 4.815, 6.29], [5.872, 1.86, 6.146], [0.127, 9.709, 11.966], [5.21, 6.528, 7.718], [1.26, 7.755, 9.985], [9.548, 3.156, 13.906], [7.77, 8.082, 8.211], [5.304, 6.981, 10.985], [9.278, 6.808, 10.006], [9.162, 8.438, 5.963], [3.307, 0.58, 8.091], [7.915, 6.799, 9.174], [0.13, 3.412, 12.719], [10.078, 5.257, 19.02], [0.934, 4.253, 6.185], [2.661, 4.15, 12.158], [4.21, 3.451, 8.977], [7.176, 0.711, 9.814], [0.389, 10.478, 17.106], [1.088, 9.219, 9.284], [6.266, 9.793, 11.412], [0.987, 2.714, 5.563], [4.63, 3.524, 10.557], [1.383, 4.032, 7.714], [1.86, 5.415, 5.552], [4.829, 0.07, 7.839], [1.067, 3.196, 10.233], [9.471, 0.206, 12.616], [2.594, 0.757, 6.636], [7.766, 3.491, 6.631], [8.016, 1.66, 10.84], [0.278, 0.039, 5.756], [2.464, 6.873, 6.022], [5.511, 8.422, 11.744], [0.528, 1.597, 7.945], [0.098, 7.049, 10.889], [1.073, 1.298, 6.415], [2.174, 5.24, 18.675], [10.072, 3.49, 20.873], [6.164, 6.886, 19.344], [2.446, 8.696, 24.154], [0.976, 8.699, 22.76], [5.232, 5.272, 16.104], [8.947, 8.707, 22.553], [2.448, 1.694, 24.153], [8.653, 8.704, 20.487], [7.567, 1.619, 18.606], [7.626, 10.468, 20.656], [1.3, 10.447, 24.575], [10.099, 8.901, 15.146], [2.447, 5.192, 24.151], [10.364, 3.445, 23.038], [7.377, 5.354, 18.688], [7.701, 5.198, 24.138], [3.745, 6.945, 24.524], [5.11, 6.946, 23.048], [8.66, 1.682, 20.48], [3.744, 10.445, 24.529], [4.76, 3.52, 20.973], [4.748, 10.411, 17.272], [4.614, 8.249, 18.764], [8.947, 1.696, 22.556], [7.799, 3.535, 16.84], [0.979, 5.195, 22.755], [5.108, 10.446, 23.051], [3.471, 5.113, 20.472], [9.95, 8.761, 18.874], [2.288, 1.695, 18.577], [0.212, 7.108, 17.179], [3.693, 8.7, 22.568], [7.259, 8.482, 18.966], [10.116, 7.028, 20.859], [10.162, 1.705, 19.08], [2.295, 3.424, 20.543], [6.222, 8.697, 22.755], [5.111, 3.445, 23.048], [0.814, 3.509, 19.081], [7.532, 3.427, 20.329], [6.225, 1.694, 22.761], [7.561, 6.862, 20.829], [10.366, 6.946, 23.037], [3.454, 8.702, 20.429], [8.998, 6.95, 24.506], [6.554, 10.444, 24.573], [7.7, 8.698, 24.14], [8.95, 5.198, 22.553], [3.79, 1.647, 17.021], [1.3, 3.446, 24.575], [8.996, 10.449, 24.516], [3.696, 1.693, 22.567], [10.14, 10.391, 20.878], [0.84, 10.469, 19.146], [8.301, 10.016, 16.959], [7.702, 1.695, 24.144], [10.362, 10.449, 23.041], [3.745, 3.442, 24.524], [3.572, 1.764, 20.426], [8.653, 5.146, 20.474], [6.225, 5.198, 22.754], [6.555, 3.45, 24.569], [1.303, 6.944, 24.569], [4.868, 6.844, 20.916], [8.995, 3.448, 24.509], [0.815, 6.983, 19.166], [3.696, 5.192, 22.568], [6.522, 3.358, 18.4], [0.978, 1.697, 22.759], [6.556, 6.948, 24.568], [4.832, 10.398, 20.789], [6.168, 10.375, 18.917], [3.277, 8.93, 16.952], [8.131, 2.385, 13.355], [10.119, 2.014, 14.914], [3.022, 6.74, 16.419], [0.098, 3.496, 17.215], [0.882, 0.229, 14.797], [2.789, 0.366, 15.797], [9.3, 5.237, 16.786], [6.466, 3.663, 14.862], [8.238, 7.306, 16.463], [9.261, 1.694, 17.025], [2.359, 10.491, 20.535], [8.902, 4.443, 14.628], [2.349, 6.943, 20.588], [2.986, 3.742, 16.518], [5.078, 3.589, 13.253], [9.398, 8.611, 16.732], [4.884, 2.009, 18.878], [2.047, 8.738, 18.743], [5.463, 2.612, 16.473], [3.726, 5.243, 17.03], [4.753, 5.15, 18.696]]}, "structure_after_r2SCAN": {"cell_angstrom": [10.5, 10.5, 30.0], "elements": "O O Si O Si O Si O O O O Si O Si O O Si O O O O O O Si O O O O Si O O O Si Si Si O O Si O O Si O Si O O Si Si O O Si O Si Si O Si Si O O O O O O O O O O O Si O O Si Si O O Hf Hf O O O Hf Hf O O O O Hf Hf O Hf O Hf Hf O O O O O O O Hf Hf O O O O O O O O O Hf Hf O O O Hf Hf O O Hf O Hf O O O O Hf O Hf Hf O Hf Hf O O O O O Hf O Hf O O O Y Y O O O O Y O Y Y O Y O O O O O Mo O O O Mo O", "tags": "00001100111011010101000000110000100001011011001110101111010001100100101011122122111212212221211121221111211112211212122221222111222112221212122111111111111111111111111", "positions_angstrom": [[2.664, 7.051, 7.642], [5.564, 3.476, 8.113], [6.219, 0.589, 7.143], [2.446, 10.055, 9.053], [4.376, 4.212, 11.989], [7.573, 9.657, 10.354], [6.163, 3.412, 6.613], [1.375, 8.033, 5.609], [1.505, 10.029, 12.7], [6.71, 6.634, 10.218], [10.28, 8.093, 12.046], [8.824, 4.387, 7.431], [4.885, 5.796, 11.966], [8.187, 1.027, 12.35], [7.292, 1.156, 8.255], [0.694, 5.607, 11.355], [5.41, 6.345, 6.119], [4.103, 7.183, 9.936], [6.736, 7.254, 5.81], [0.179, 10.046, 10.322], [0.376, 8.959, 7.861], [8.032, 5.595, 8.111], [9.531, 3.603, 8.671], [0.558, 3.048, 8.693], [3.46, 4.846, 8.692], [6.916, 9.828, 6.409], [6.896, 0.076, 12.724], [5.659, 0.507, 10.465], [0.179, 8.973, 6.262], [4.008, 6.889, 5.425], [3.392, 2.081, 8.713], [5.607, 4.732, 5.796], [1.222, 4.093, 11.557], [7.649, 8.38, 6.601], [3.836, 6.4, 8.569], [9.908, 4.815, 6.29], [5.872, 1.86, 6.146], [0.167, 9.688, 11.92], [5.21, 6.528, 7.718], [1.291, 7.751, 9.959], [9.684, 3.117, 13.812], [7.77, 8.082, 8.211], [5.327, 6.983, 10.98], [9.307, 6.799, 9.999], [9.162, 8.438, 5.963], [3.307, 0.58, 8.091], [7.938, 6.802, 9.173], [0.226, 3.357, 12.609], [10.367, 5.245, 18.841], [0.934, 4.253, 6.185], [2.732, 4.152, 12.14], [4.21, 3.451, 8.977], [7.196, 0.701, 9.809], [0.692, 10.486, 16.921], [1.094, 9.214, 9.27], [6.286, 9.792, 11.411], [0.987, 2.714, 5.563], [4.672, 3.522, 10.54], [1.383, 4.032, 7.714], [1.86, 5.415, 5.552], [4.829, 0.07, 7.839], [1.141, 3.195, 10.193], [9.516, 0.157, 12.594], [2.594, 0.757, 6.636], [7.766, 3.491, 6.631], [8.066, 1.632, 10.825], [0.278, 0.039, 5.756], [2.464, 6.873, 6.022], [5.524, 8.424, 11.752], [0.528, 1.597, 7.945], [0.14, 7.036, 10.866], [1.073, 1.298, 6.415], [2.458, 5.217, 18.492], [10.364, 3.469, 20.688], [6.474, 6.865, 19.164], [2.738, 8.672, 23.963], [1.267, 8.675, 22.569], [5.521, 5.318, 15.936], [9.238, 8.683, 22.362], [2.74, 1.67, 23.962], [8.966, 8.676, 20.296], [7.844, 1.588, 18.442], [7.93, 10.432, 20.477], [1.592, 10.423, 24.383], [10.42, 8.901, 14.964], [2.739, 5.168, 23.96], [10.655, 3.421, 22.847], [7.666, 5.328, 18.503], [7.992, 5.174, 23.947], [4.037, 6.921, 24.332], [5.402, 6.922, 22.857], [8.957, 1.645, 20.298], [4.036, 10.421, 24.338], [5.058, 3.506, 20.775], [5.059, 10.42, 17.099], [4.943, 8.237, 18.573], [9.238, 1.672, 22.365], [8.069, 3.492, 16.684], [1.27, 5.171, 22.564], [5.4, 10.422, 22.859], [3.761, 5.089, 20.289], [10.27, 8.746, 18.684], [2.584, 1.674, 18.395], [0.484, 7.084, 16.996], [3.984, 8.676, 22.377], [7.586, 8.443, 18.774], [10.418, 7.012, 20.665], [10.456, 1.68, 18.902], [2.586, 3.401, 20.354], [6.514, 8.674, 22.563], [5.403, 3.421, 22.856], [1.096, 3.49, 18.892], [7.835, 3.401, 20.148], [6.516, 1.67, 22.57], [7.855, 6.835, 20.65], [10.657, 6.923, 22.845], [3.76, 8.686, 20.23], [9.289, 6.926, 24.315], [6.846, 10.42, 24.381], [7.991, 8.674, 23.948], [9.242, 5.174, 22.362], [4.077, 1.64, 16.856], [1.592, 3.422, 24.383], [9.287, 10.425, 24.325], [3.988, 1.669, 22.376], [10.441, 10.368, 20.689], [1.144, 10.447, 18.946], [8.61, 9.986, 16.793], [7.994, 1.671, 23.952], [10.654, 10.425, 22.85], [4.036, 3.418, 24.332], [3.859, 1.74, 20.242], [8.946, 5.121, 20.292], [6.516, 5.174, 22.562], [6.847, 3.426, 24.378], [1.594, 6.92, 24.378], [5.164, 6.828, 20.725], [9.287, 3.424, 24.318], [1.122, 6.963, 18.971], [3.988, 5.168, 22.376], [6.8, 3.323, 18.244], [1.27, 1.674, 22.568], [6.848, 6.924, 24.376], [5.131, 10.37, 20.601], [6.475, 10.333, 18.741], [3.646, 8.905, 16.744], [8.241, 2.354, 13.323], [10.31, 1.984, 14.781], [3.273, 6.712, 16.276], [0.366, 3.483, 17.039], [1.184, 0.261, 14.663], [3.102, 0.359, 15.619], [9.535, 5.221, 16.638], [6.683, 3.705, 14.724], [8.538, 7.29, 16.222], [9.514, 1.658, 16.871], [2.655, 10.467, 20.345], [9.083, 4.439, 14.493], [2.648, 6.933, 20.388], [3.279, 3.732, 16.319], [5.174, 3.564, 13.21], [9.705, 8.578, 16.532], [5.174, 1.988, 18.707], [2.375, 8.728, 18.53], [5.732, 2.64, 16.326], [4.013, 5.226, 16.86], [5.033, 5.136, 18.517]]}, "run_times": ["melt and quench of 2 cells with the learned potential PET-MAD, 64 runs (167 atoms): 3,238 to 5,527 s each on 4 vCPUs (AMD EPYC, Intel Xeon).", "r²SCAN relaxation, 128 runs (167 atoms): 131 to 953 s each on 16 vCPUs (AMD EPYC, Intel Xeon).", "HSE06 single point, 4 runs (167 atoms): 482 to 805 s each on 16 vCPUs (AMD EPYC, Intel Xeon)."]}